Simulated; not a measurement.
{"material": "PdS₂ on MoSeS", "family": "stacked monolayers of transition-metal dichalcogenides", "design": {"first": "MoSeS", "second": "PdS2"}, "what": "The band offsets of one monolayer on another. The barrier for an electron is the second sheet's conduction edge less the first's, and for a hole the first's valence edge less the second's. Where a sheet's two faces are of different elements, the one named last faces the other sheet. A polar sheet's free structure may be given either way up. No sheet's stability was tested. Structures are Cartesian, in Å.", "method": "Each free sheet is relaxed in r²SCAN+rVV10 within its structure type, after a rough relaxation in PBEsol. Its band edges against the vacuum are HSE06's, with r²SCAN's shift by spin–orbit coupling. A slightly strained common cell, relaxed in r²SCAN+rVV10, adds the dipole that joining makes. It stands for a twisted or incommensurate stack, on which the spacing and binding depend. The sheets' mixing of states and screening of each other are left out, as are excitons, and an alloy is one ordered cell. All is in VASP, without spin polarisation.", "check_against_measurements": {"summary": "Five measured barriers for electrons, all between dichalcogenides of Mo, W or Pt, were missed by 0.07 eV on average, and the difference between two that share a sheet by 0.13 eV, against 0.29 for predicting no change. Three are differences of excitons' energies that neglect their binding, so are probably too small (Baranowski 2017, Catanzaro 2023, Zhao 2024), one is converted from a valence offset (Li 2021, with Goryca 2019's gaps), and the only one from tunnelling spectra was missed by 0.26 eV (Zhang 2025). No polar sheet, no sheet of Zr, Hf or Pd, and no gap or binding energy was checked.", "properties": {"barrier for electrons": {"bar": "missed, with only five measured junctions and four independent changes, where it asks for six of each (their error in a change was 0.13 eV, against 0.29 for predicting none)", "least_change_taken_as_resolved": "0.3 eV"}}, "failed": {"barrier for holes": "an error in a change of 1.12 eV, against a bar of 0.35 and 1.07 for predicting no change, mostly through three doubtful measurements among nine"}}, "caution": "Some of these results are doubtful; see the notes after them.", "first": {"name": "MoSeS", "formula": "MoSeS", "structure_type": "trigonal prisms, like MoS₂", "edges_against_the_facing_vacuum_eV": {"r2SCAN": {"valence": -6.197, "conduction": -4.538}, "HSE06": {"valence": -6.444, "conduction": -4.41}, "HSE06_with_spin_orbit_shift": {"valence": -6.354, "conduction": -4.416}}, "edges_in_this_cell's_zone": ["K", "K"], "gap_eV": 1.938, "least_direct_gap_eV": 1.938, "vacuum_rise_from_far_to_facing_side_eV": 0.748, "before_relaxing": {"symbols": ["S", "Mo", "Se"], "cell": [[3.1571, 0.0, 0.0], [-1.57855, 2.734129, 0.0], [0.0, 0.0, 17.374148]], "positions": [[-0.0, 1.822753, 7.0], [0.0, 0.0, 8.576602], [-0.0, 1.822753, 10.374148]]}, "relaxed": {"symbols": ["S", "Mo", "Se"], "cell": [[3.239897, 0.0, 0.0], [-1.619949, 2.805833, 0.0], [0.0, 0.0, 17.215508]], "positions": [[-0.0, 1.870555, 7.0], [-0.0, 0.0, 8.522285], [-0.0, 1.870555, 10.215508]]}}, "second": {"name": "PdS2", "formula": "PdS2", "structure_type": "pentagons, like PdSe₂", "edges_against_the_facing_vacuum_eV": {"r2SCAN": {"valence": -5.717, "conduction": -4.298}, "HSE06": {"valence": -6.219, "conduction": -3.982}, "HSE06_with_spin_orbit_shift": {"valence": -6.212, "conduction": -3.998}}, "edges_in_this_cell's_zone": ["0.41 Å⁻¹ from Γ", "0.81 Å⁻¹ from Γ"], "gap_eV": 2.214, "least_direct_gap_eV": 2.674, "vacuum_rise_from_far_to_facing_side_eV": -0.0, "before_relaxing": {"symbols": ["Pd", "Pd", "S", "S", "S", "S"], "cell": [[5.4168, 0.0, 0.0], [0.0, 5.5388, 0.0], [0.0, 0.0, 15.3176]], "positions": [[0.0, 0.0, 7.6588], [2.7084, 2.7694, 7.6588], [2.112552, -0.636962, 7.0], [-2.112552, 0.636962, 8.3176], [0.595848, 2.132438, 7.0], [-0.595848, -2.132438, 8.3176]]}, "relaxed": {"symbols": ["Pd", "Pd", "S", "S", "S", "S"], "cell": [[5.40475, 0.0, 0.0], [0.0, 5.522563, 0.0], [0.0, 0.0, 15.2937]], "positions": [[0.0, 0.0, 7.64685], [2.702375, 2.761282, 7.64685], [2.150235, 4.914822, 7.0], [3.254515, 0.607741, 8.2937], [0.55214, 2.15354, 7.0], [4.85261, 3.369023, 8.2937]]}}, "alignment": "type II, with electrons in MoSeS and holes in PdS₂, 1.88 eV apart", "barriers_from_first_into_second_eV": {"electron": 0.333, "hole": -0.057}, "stack": {"principal_strains": [[0.0205, -0.0197], [0.0209, -0.0194]], "spacing_A": 3.214, "rigid_binding_meV_per_A2": 16.8, "rise_of_second_sheet_by_the_dipole_eV": -0.085, "before_relaxing": {"symbols": ["S", "Mo", "Se", "S", "Mo", "Se", "S", "Mo", "Se", "S", "Mo", "Se", "S", "Mo", "Se", "S", "Mo", "Se", "S", "Mo", "Se", "S", "Mo", "Se", "S", "Mo", "Se", "S", "Mo", "Se", "S", "Mo", "Se", "S", "Mo", "Se", "S", "Mo", "Se", "S", "Mo", "Se", "S", "Mo", "Se", "S", "Mo", "Se", "S", "Mo", "Se", "S", "Mo", "Se", "S", "Mo", "Se", "S", "Mo", "Se", "S", "Mo", "Se", "S", "Mo", "Se", "S", "Mo", "Se", "Pd", "Pd", "S", "S", "S", "S", "Pd", "Pd", "S", "S", "S", "S", "Pd", "Pd", "S", "S", "S", "S", "Pd", "Pd", "S", "S", "S", "S", "Pd", "Pd", "S", "S", "S", "S", "Pd", "Pd", "S", "S", "S", "S", "Pd", "Pd", "S", "S", "S", "S"], "cell": [[11.912265, 0.0, 0.0], [-2.489696, 17.560003, 0.0], [0.0, 0.0, 21.911208]], "positions": [[6.719701, 13.488119, 10.215508], [7.157689, 15.269568, 8.693223], [6.719701, 13.488119, 7.0], [7.670616, 10.434205, 10.215508], [8.108604, 12.215654, 8.693223], [7.670616, 10.434205, 7.0], [8.621531, 7.380291, 10.215508], [9.059519, 9.161741, 8.693223], [8.621531, 7.380291, 7.0], [9.572446, 4.326378, 10.215508], [10.010435, 6.107827, 8.693223], [9.572446, 4.326378, 7.0], [10.523361, 1.272464, 10.215508], [10.96135, 3.053914, 8.693223], [10.523361, 1.272464, 7.0], [3.503906, 14.251597, 10.215508], [3.941894, 16.033046, 8.693223], [3.503906, 14.251597, 7.0], [4.454821, 11.197683, 10.215508], [4.892809, 12.979133, 8.693223], [4.454821, 11.197683, 7.0], [5.405736, 8.14377, 10.215508], [5.843725, 9.925219, 8.693223], [5.405736, 8.14377, 7.0], [6.356651, 5.089856, 10.215508], [6.79464, 6.871305, 8.693223], [6.356651, 5.089856, 7.0], [7.307566, 2.035943, 10.215508], [7.745555, 3.817392, 8.693223], [7.307566, 2.035943, 7.0], [5.768786, 16.542032, 10.215508], [8.69647, 0.763478, 8.693223], [5.768786, 16.542032, 7.0], [0.288111, 15.015075, 10.215508], [0.726099, 16.796524, 8.693223], [0.288111, 15.015075, 7.0], [1.239026, 11.961162, 10.215508], [1.677014, 13.742611, 8.693223], [1.239026, 11.961162, 7.0], [2.189941, 8.907248, 10.215508], [2.62793, 10.688697, 8.693223], [2.189941, 8.907248, 7.0], [3.140856, 5.853335, 10.215508], [3.578845, 7.634784, 8.693223], [3.140856, 5.853335, 7.0], [4.091771, 2.799421, 10.215508], [4.52976, 4.58087, 8.693223], [4.091771, 2.799421, 7.0], [2.552991, 17.30551, 10.215508], [5.480675, 1.526957, 8.693223], [2.552991, 17.30551, 7.0], [9.935496, 12.72464, 10.215508], [-1.538781, 14.506089, 8.693223], [9.935496, 12.72464, 7.0], [-1.025854, 9.670727, 10.215508], [-0.587865, 11.452176, 8.693223], [-1.025854, 9.670727, 7.0], [-0.074939, 6.616813, 10.215508], [0.36305, 8.398262, 8.693223], [-0.074939, 6.616813, 7.0], [0.875976, 3.5629, 10.215508], [1.313965, 5.344349, 8.693223], [0.875976, 3.5629, 7.0], [1.826891, 0.508986, 10.215508], [2.26488, 2.290435, 8.693223], [1.826891, 0.508986, 7.0], [8.984581, 15.778554, 10.215508], [0.0, 0.0, 8.693223], [8.984581, 15.778554, 7.0], [4.982984, 15.221431, 14.264358], [3.814738, 11.458573, 14.264358], [5.240941, 9.758394, 14.911208], [2.388535, 13.158753, 13.617508], [5.438767, 13.008709, 14.911208], [2.190708, 9.908437, 13.617508], [7.396077, 10.204287, 14.264358], [6.227832, 6.441429, 14.264358], [7.654034, 4.74125, 14.911208], [4.801629, 8.141609, 13.617508], [7.851861, 7.991566, 14.911208], [4.603802, 4.891293, 13.617508], [9.809171, 5.187144, 14.264358], [8.640925, 1.424285, 14.264358], [7.577432, 17.284109, 14.911208], [7.214722, 3.124465, 13.617508], [10.264955, 2.974422, 14.911208], [4.5272, 17.434153, 13.617508], [0.233398, 12.712859, 14.264358], [-0.934848, 8.950001, 14.264358], [0.491355, 7.249822, 14.911208], [9.551214, 10.650181, 13.617508], [0.689182, 10.500138, 14.911208], [9.353387, 7.399865, 13.617508], [2.646492, 7.695716, 14.264358], [1.478246, 3.932857, 14.264358], [2.904449, 2.232678, 14.911208], [0.052043, 5.633037, 13.617508], [3.102275, 5.482994, 14.911208], [11.766481, 2.382722, 13.617508], [5.059586, 2.678572, 14.264358], [1.401644, 16.475716, 14.264358], [2.827847, 14.775538, 14.911208], [2.465137, 0.615893, 13.617508], [5.515369, 0.46585, 14.911208], [-0.222386, 14.925581, 13.617508], [0.31, 0.17, 14.264358], [8.564323, 13.967145, 14.264358], [9.990526, 12.266966, 14.911208], [7.13812, 15.667324, 13.617508], [-1.723912, 15.517281, 14.911208], [6.940294, 12.417009, 13.617508]]}, "relaxed": {"symbols": ["S", "Mo", "Se", "S", "Mo", "Se", "S", "Mo", "Se", "S", "Mo", "Se", "S", "Mo", "Se", "S", "Mo", "Se", "S", "Mo", "Se", "S", "Mo", "Se", "S", "Mo", "Se", "S", "Mo", "Se", "S", "Mo", "Se", "S", "Mo", "Se", "S", "Mo", "Se", "S", "Mo", "Se", "S", "Mo", "Se", "S", "Mo", "Se", "S", "Mo", "Se", "S", "Mo", "Se", "S", "Mo", "Se", "S", "Mo", "Se", "S", "Mo", "Se", "S", "Mo", "Se", "S", "Mo", "Se", "Pd", "Pd", "S", "S", "S", "S", "Pd", "Pd", "S", "S", "S", "S", "Pd", "Pd", "S", "S", "S", "S", "Pd", "Pd", "S", "S", "S", "S", "Pd", "Pd", "S", "S", "S", "S", "Pd", "Pd", "S", "S", "S", "S", "Pd", "Pd", "S", "S", "S", "S"], "cell": [[11.912265, 0.0, 0.0], [-2.489696, 17.560003, 0.0], [0.0, 0.0, 21.760534]], "positions": [[6.717266, 13.500193, 10.226134], [7.164744, 15.282157, 8.702398], [6.718902, 13.483278, 7.016383], [7.665839, 10.425865, 10.233895], [8.112242, 12.227039, 8.716921], [7.670935, 10.435884, 7.016736], [8.605461, 7.373534, 10.208442], [9.063319, 9.170626, 8.704835], [8.622943, 7.377632, 7.004181], [9.5699, 4.325543, 10.244834], [10.011292, 6.116257, 8.704251], [9.570406, 4.317639, 7.021604], [10.515607, 1.261124, 10.233117], [10.963749, 3.061137, 8.717768], [10.520351, 1.273084, 7.014598], [3.508246, 14.255421, 10.23261], [3.945605, 16.043517, 8.704186], [3.506221, 14.246696, 7.013319], [4.45615, 11.189755, 10.240588], [4.897445, 12.989761, 8.712241], [4.453255, 11.196717, 7.017847], [5.411968, 8.131727, 10.202602], [5.848691, 9.933835, 8.703553], [5.404634, 8.143857, 7.0], [6.35566, 5.090157, 10.234003], [6.796607, 6.875928, 8.688268], [6.35139, 5.075014, 7.014374], [7.304139, 2.022949, 10.227915], [7.748344, 3.823586, 8.714972], [7.302371, 2.033805, 7.016452], [5.767084, 16.538061, 10.223092], [8.698343, 0.770815, 8.703748], [5.768104, 16.538297, 7.009524], [0.300047, 15.010837, 10.212616], [0.732257, 16.804881, 8.697429], [0.290284, 15.006984, 7.010442], [1.240966, 11.954965, 10.237251], [1.688854, 13.748482, 8.706485], [1.2369, 11.954266, 7.019548], [2.190659, 8.889832, 10.215024], [2.634181, 10.694315, 8.711207], [2.191202, 8.906848, 7.006543], [3.1344, 5.8562, 10.2352], [3.584613, 7.639931, 8.695629], [3.139844, 5.842832, 7.013719], [4.087011, 2.791677, 10.241853], [4.530663, 4.588236, 8.716623], [4.0886, 2.796939, 7.021051], [2.546751, 17.29807, 10.233385], [5.481372, 1.533725, 8.711854], [2.553531, 17.305321, 7.010704], [9.934034, 12.725579, 10.243826], [-1.53242, 14.514445, 8.708588], [9.933507, 12.719648, 7.022425], [-1.022611, 9.658966, 10.231148], [-0.584639, 11.461203, 8.716688], [-1.028855, 9.674157, 7.012881], [-0.082262, 6.624748, 10.217032], [0.366151, 8.408373, 8.694769], [-0.078447, 6.611353, 7.007585], [0.877274, 3.564306, 10.233631], [1.315755, 5.357031, 8.70727], [0.871189, 3.558911, 7.020877], [1.81579, 0.495534, 10.211565], [2.267344, 2.29855, 8.710354], [1.823804, 0.50789, 7.008873], [8.986422, 15.774286, 10.232975], [-0.000633, 0.005959, 8.701397], [8.986899, 15.772402, 7.010245], [4.980726, 15.218631, 14.055493], [3.818017, 11.459666, 14.070743], [5.227768, 9.755548, 14.757525], [2.392407, 13.167237, 13.425405], [5.426948, 13.018524, 14.722886], [2.196646, 9.907102, 13.453135], [7.394117, 10.197246, 14.076429], [6.231011, 6.441362, 14.070948], [7.636637, 4.731899, 14.742705], [4.808086, 8.159493, 13.458138], [7.837336, 7.998003, 14.731909], [4.614336, 4.882943, 13.432707], [9.806934, 5.17838, 14.083088], [8.643759, 1.423135, 14.056101], [7.560673, 17.272216, 14.723809], [7.235, 3.146944, 13.417618], [10.251286, 2.974984, 14.724354], [4.533377, 17.427239, 13.419896], [0.224377, 12.714, 14.073322], [-0.929659, 8.950684, 14.077418], [0.478103, 7.239583, 14.741278], [9.564696, 10.66406, 13.428215], [0.674805, 10.51519, 14.72979], [9.374378, 7.388926, 13.473242], [2.641645, 7.693843, 14.080754], [1.488057, 3.927627, 14.085664], [2.903313, 2.22621, 14.760534], [0.067716, 5.629437, 13.451912], [3.097714, 5.490316, 14.722851], [-0.133078, 2.375898, 13.445751], [5.064385, 2.676203, 14.065698], [1.405654, 16.476609, 14.073935], [2.815438, 14.764852, 14.726446], [2.48904, 0.636656, 13.45115], [5.513081, 0.472864, 14.716935], [-0.231865, 14.925425, 13.465244], [0.307591, 0.168509, 14.071636], [8.564194, 13.966925, 14.073346], [9.973301, 12.257494, 14.73889], [7.153058, 15.673223, 13.418619], [-1.747528, 15.530132, 14.749216], [6.95134, 12.399717, 13.452]]}}, "notes_on_the_results": {"warnings": ["One barrier is too near zero for this method to settle the type of alignment."]}, "run_times": ["r²SCAN+rVV10 relaxation of a free sheet in VASP, on 10×10 k-points (3 atoms): 259 s on 16 vCPUs (AMD EPYC).", "r²SCAN and HSE06 bands of a free sheet in VASP, on 18×18 k-points (3 atoms): 279 s on 16 vCPUs (Intel Xeon).", "r²SCAN bands of a free sheet with spin–orbit coupling in VASP, on 36×36 k-points (3 atoms): 435 s on 16 vCPUs (Intel Xeon).", "r²SCAN+rVV10 relaxation of a free sheet in VASP, on 6×6 k-points (6 atoms): 737 s on 16 vCPUs (Intel Xeon).", "r²SCAN and HSE06 bands of a free sheet in VASP, on 10×8 k-points (6 atoms): 448 s on 16 vCPUs (Intel Xeon).", "r²SCAN bands of a free sheet with spin–orbit coupling in VASP, on 20×16 k-points (6 atoms): 824 s on 16 vCPUs (Intel Xeon).", "r²SCAN+rVV10 search for the stack's spacing in VASP, on 2×2 k-points (111 atoms): 7,609 s on 60 vCPUs (AMD EPYC).", "r²SCAN+rVV10 relaxation of the stack in VASP, on 2×2 k-points, 2 runs (111 atoms): 3,197 to 5,854 s each on 60 vCPUs (AMD EPYC).", "r²SCAN+rVV10 energy and dipole of the stack in VASP, on 2×2 k-points (111 atoms): 1,199 s on 60 vCPUs (Intel Xeon).", "r²SCAN+rVV10 energy and dipole of the stack's lower sheet in VASP, on 2×2 k-points (69 atoms): 1,588 s on 60 vCPUs (AMD EPYC).", "r²SCAN+rVV10 energy and dipole of the stack's upper sheet in VASP, on 2×2 k-points (42 atoms): 1,510 s on 60 vCPUs (AMD EPYC)."]}